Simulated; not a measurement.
{"formula": "CePdZn", "space_group": "Pnma", "property": "magnetic moments under pressure", "method": {"name": "r²SCAN, from cells of slightly less and more volume with the shape and atoms relaxed, at 0 K", "program": "dft", "known_error": "In our tests of r²SCAN on three strongly magnetic metals, the net moment's fall with pressure was within 12% of the measured one in two of them, but three times too small in YFe₂, and in 29 crystals whose d ln m/d ln V was 1 or more, another meta-GGA found no magnetic order in half, and typically differed by a factor of two in the rest."}, "notes": ["The remaining notes are on the crystal's structure and ground state.", "r²SCAN leaves the 4f electron of trivalent Ce at the Fermi level, which can make an insulator a metal. A partly filled 4f shell has several states in r²SCAN, and a calculation can end in one that is up to 0.1 eV per atom above the lowest.", "r²SCAN can give a metal moments that are too large, or that the real one lacks, and can choose the wrong order."], "caution": "Some of these results are doubtful; see the notes after them.", "values": {"log_moment_slope_with_log_volume": null, "hydrostatic_bulk_modulus_GPa": 73.7}, "structure": {"cell": {"a": 7.024, "b": 4.448, "c": 7.968}, "sites": [["Ce", "4c", 0.0317, 0.25, 0.1954], ["Pd", "4c", 0.2708, 0.25, 0.895], ["Zn", "4c", 0.1551, 0.25, 0.5705]], "relaxed_in": "r²SCAN", "starting_structure": "a calculated one from the Materials Project"}, "ground_state": {"method": "r²SCAN", "program": "dft", "energy_above_hull_meV_per_atom": 0, "magnetic_order": "ferromagnetic", "kind_of_order_is_decided_in_this_method": false}, "notes_on_the_results": {"notes": ["With 2% less and more volume (steps of 0.02 in ln V), and the shape and atoms relaxed, in the same magnetic order, the pressure changes by +1.53 and −1.41 GPa, which is a bulk modulus of 73.7 GPa. Each 1% of volume changes a by 0.57%, b by 0.10% and c by 0.33%.", "The integral of the spin density's size, which is 0.41 μB per atom, changes by −3.45% when squeezed and by +2.66% when stretched, but some spins turn over, so no slope is given.", "The remaining notes are on the crystal's structure and ground state.", "Learned potentials relaxed some other structures of this formula and put them higher, and DFT didn't calculate them, so one may still be lower.", "The magnetic order is undecided, since the lowest states are too close to rank with confidence."]}, "run_times": {"this_property": ["r²SCAN relaxation in a fixed cell, 7 runs (12 atoms, 360 k-points, spin-polarised): from 3.3 min (1 step) to 8.2 min (5 steps) on 16 vCPUs (AMD EPYC), summing to 40 min."]}}